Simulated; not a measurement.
{"formula": "Na4P4O8N4H4·2H2O", "space_group": "C2/c", "property": "orbital make-up of the electronic states", "method": {"name": "r²SCAN, with Löwdin's projections of the states", "program": "our DFT code", "known_error": "In our tests on 61 crystals, our DFT code and VASP agreed within 0.05 eV on a centre and 1 point on a share nine times in ten, but another choice of orbitals often changes a share by 10 to 60% of itself, and typically moves a centre by 0.1 eV, or by 0.3 for an early metal's d and 0.7 for a metal's p."}, "notes": ["Our DFT code projects the states on free atoms' orbitals, made orthogonal by Löwdin's method, and our own script averages over energy, so counts and shares are approximate.", "A shell's centre is the mean energy of the middle 80% of its filled states, over all its element's atoms, and its marks are the means around their 10% and 90% points. Its count includes its share of the bonds, so a formally empty shell has one too.", "What a shell has below the lowest energy that is counted, as in the 2s bands of N, O and F, is left out, so its count can be short.", "Energies are from the valence-band top, and states are counted down to −12 eV. A shell may have gaps between its marks, so its centre is a mean and needn't be a level. Weight in a distant band can pull a mark far out, and the centre too.", "The shares of the highest filled and the lowest empty state are means over any states that are degenerate with them. Those within 0.3 eV can differ, since a flatter band nearby can outweigh that state.", "The remaining notes are on the crystal's structure and ground state.", "The gap in r²SCAN is typically 20 to 30% too narrow, by our tests."], "caution": "Some of these results are doubtful; see the notes after them.", "structure": {"cell": {"a": 22.196, "b": 5.136, "c": 15.615, "beta": 134.16}, "sites": [["Na", "8f", 0.0962, 0.1573, 0.1051], ["Na", "8f", 0.2455, 0.4267, 0.0949], ["P", "8f", 0.0544, 0.3363, 0.4224], ["P", "8f", 0.1191, 0.4618, 0.312], ["O", "8f", 0.0226, 0.086, 0.4287], ["O", "8f", 0.1163, 0.4933, 0.536], ["O", "8f", 0.1541, 0.2897, 0.8827], ["O", "8f", 0.1718, 0.3124, 0.301], ["O", "8f", 0.2069, 0.1438, 0.7136], ["N", "8f", 0.0256, 0.462, 0.6755], ["N", "8f", 0.0988, 0.2567, 0.3724], ["H", "8f", 0.0127, 0.2687, 0.6554], ["H", "8f", 0.1063, 0.0627, 0.3678], ["H", "8f", 0.1734, 0.2869, 0.6562], ["H", "8f", 0.2496, 0.1158, 0.7122]], "relaxed_in": "r²SCAN", "starting_structure": "a calculated one from the Materials Project"}, "values": {"filled_shells": {"P 3p": {"electrons_per_atom": 1.3, "centre_eV": -5.58, "lower_mark_eV": -8.5, "upper_mark_eV": -2.5}, "O 2p": {"electrons_per_atom": 5.1, "centre_eV": -2.65, "lower_mark_eV": -6.0, "upper_mark_eV": -1.0}, "N 2p": {"electrons_per_atom": 4.5, "centre_eV": -4.34, "lower_mark_eV": -8.9, "upper_mark_eV": -0.4}, "H 1s": {"electrons_per_atom": 0.4, "centre_eV": -6.92, "lower_mark_eV": -8.6, "upper_mark_eV": -4.0}}, "shares_within_0.3_eV_of_the_valence_band_top_percent": {"N 2p": 63, "O 2p": 36, "the rest": 1}, "shares_within_0.3_eV_of_the_conduction_band_bottom_percent": {"H 1s": 9, "O 2p": 2, "N 2p": 1, "the rest": 88}, "shares_of_the_highest_filled_state_percent": {"N 2p": 63, "O 2p": 35, "the rest": 1}, "shares_of_the_lowest_empty_state_percent": {"H 1s": 9, "O 2p": 1, "the rest": 90}}, "ground_state": {"method": "r²SCAN", "program": "our DFT code", "energy_above_hull_meV_per_atom": 37, "magnetic_order": "none"}, "notes_on_the_results": {"notes": ["The rest of the states lies in shells that aren't named, such as most elements' outer s, or in no orbital, as between the atoms. At the conduction-band bottom it is so large that the named shells are a poor description. Most metals' empty p shells aren't projected on, so their neighbours' counts and shares take in part of that weight."]}, "run_times": {"this_property": ["Our DFT code, r²SCAN single point with density of states (60 atoms, 5×5×5 k-mesh, 12×12×12 k-mesh for the density of states): 8.1 min on 16 vCPUs (AMD EPYC)."]}}